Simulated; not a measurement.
{"formula": "CuAu3", "space_group": "I4/mmm", "property": "relaxed structure and formation energy", "method": {"name": "r²SCAN", "program": "dft", "known_error": "On alloys and other crystals with few anions or none in our tests, it missed measured formation enthalpies by 0.05 eV per atom and volumes by 1.5% on average. Its competing phases and elements may have used any of our builds. Put on one zero, their energies agreed within 0.13 meV per atom in nine of ten, but about one magnetic run in fifty ended in another state."}, "notes": ["A learned potential took the relaxation's first steps, and DFT finished it. No distortion of lower symmetry was looked for, except any that an order of spins or orbitals brings, so the crystal may be unstable against one.", "The values with spin–orbit coupling rest on a further run, with no atom moved. All the others leave it out.", "The hull is built from a list of measured and predicted phases of these elements, in the same method. Most of those were relaxed by a learned potential and then loosely by DFT, which in a few left the potential's cell as it was.", "In our tests the cohesive energies of 22 transition metals missed by 0.4 eV per atom on average, and a compound carries its elements' errors in proportion.", "The states at the Fermi level are averaged over about 0.1 eV.", "A label such as Au1 counts that element's sites, in the structure's order.", "The formation energy is relative to fcc Cu and fcc Au.", "The relaxed crystal is itself among the listed phases, one from the Materials Project."], "structure": {"cell": {"a": 3.994, "c": 8.1}, "sites": [["Cu", "2a", 0, 0, 0], ["Au", "2b", 0, 0, 0.5], ["Au", "4d", 0, 0.5, 0.25]], "relaxed_in": "r²SCAN", "before_relaxation": {"source": "a calculated one from the Alexandria database", "space_group": "I4/mmm", "cell": {"a": 4.05, "c": 8.164}, "sites": [["Cu", "2a", 0, 0, 0], ["Au", "2b", 0, 0, 0.5], ["Au", "4d", 0, 0.5, 0.25]]}}, "values": {"formation_energy_eV_per_atom": -0.018, "energy_above_hull_meV_per_atom": 17, "cohesive_energy_eV_per_atom": 3.56, "band_gap_eV": 0.0, "states_at_fermi_level_per_eV_per_atom": 0.26, "unenhanced_sommerfeld_coefficient_mJ_per_K2_per_mol_of_atoms": 0.61, "density_g_per_cm3": 16.82, "volume_Å3_per_atom": 16.15, "magnetic_order": "none", "formation_energy_with_spin_orbit_eV_per_atom": -0.027, "band_gap_with_spin_orbit_eV": 0.0, "states_at_fermi_level_with_spin_orbit_per_eV_per_atom": 0.26, "dimensions_of_bonding": 3, "is_polar": false, "nearest_neighbours_Å": {"Au–Au": 2.82, "Cu–Au": 2.82}, "neighbours": {"Cu": "12 Au (4 at 2.82 and 8 at 2.84 Å) [cuboctahedron]", "Au1": "4 Cu at 2.82 Å and 8 Au at 2.84 Å [cuboctahedron]", "Au2": "8 Au (4 at 2.82 and 4 at 2.84 Å) and 4 Cu at 2.84 Å [cuboctahedron]"}, "shortest_distances_of_other_pairs_Å": {"Cu–Cu": 3.99}, "lowest_mixture_of_other_formulas": [{"formula": "CuAu2", "space_group": "I4/mmm", "share_of_atoms": 0.75, "formation_energy_eV_per_atom": -0.046, "structure_is_from": "Alexandria"}, {"formula": "Au", "share_of_atoms": 0.25}], "energy_above_that_mixture_meV_per_atom": 17}, "measured": ["Measured on Au3Cu (ordered L1_2, Pm-3m): band gap 0 eV (metallic, no gap).", "Measured on Au3Cu (phase not stated): formation enthalpy -16.1 kJ/mol (298 K).", "Measured on CuAu3 (Pm-3m): volume 17.07 Å³/atom (diffraction).", "Measured on CuAu3 (Pm-3m): volume 15.58 Å³/atom (diffraction)."], "notes_on_the_results": {"notes": ["Another structure of this formula, one from Alexandria in space group P4/mmm, lies 14 meV per atom below the crystal. That structure has a formation energy of −0.032 eV per atom and 16.0 Å³ per atom, and is listed with 4 atoms in its primitive cell. On its own mesh of k-points, that structure's gap is zero in r²SCAN.", "Another structure of this formula, a measured one (COD 1510492) in space group Pm-3m, lies 4 meV per atom below the crystal, which counts as a tie, and has nearly the same volume.", "No lower state came from starting with parallel spins."]}, "run_times": {"relaxation_and_ground_state": ["The learned potential PET-MAD, first guess at the structure, which DFT may not use (4 atoms): 9 s on 4 vCPUs (AMD EPYC).", "r²SCAN single point, 4 runs (4 atoms): from 9 s (600 k-points, light settings) to 13 s (600 k-points, spin-polarised, light settings) on 4 vCPUs (Intel Xeon), summing to 41 s.", "r²SCAN relaxation (4 atoms, 600 k-points, 5 steps): 14 s on 4 vCPUs (Intel Xeon).", "r²SCAN relaxation (4 atoms, 3,456 k-points, 6 steps): 8 s on 16 vCPUs (AMD EPYC).", "r²SCAN single point with band energies (4 atoms, 800 k-points, bands at 278 k-points): 15 s on 4 vCPUs (Intel Xeon).", "r²SCAN single point with density of states (4 atoms, 2,000 k-points): 17 s on 4 vCPUs (Intel Xeon).", "r²SCAN+SOC single point with density of states (4 atoms, 2,000 k-points): 22 s on 16 vCPUs (Intel Xeon).", "Together these used 14 vCPU-minutes."]}}